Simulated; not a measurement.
{"formula": "Tb(CH3ON)2(HCO2)3", "space_group": "C2", "property": "band gap", "method": {"name": "HSE06, without phonons or spin–orbit coupling", "program": "our DFT code"}, "notes": ["HSE06's band edges were sought on its k-mesh, at points where the ground state's bands lie at or near their edges, and where its own levels pointed to a narrower gap. So a place that symmetry doesn't fix is usually taken from those bands, and is only rough.", "Real 4f levels can lie within the gap, and absorb light below it.", "Coordinates of k are in the reciprocal axes of the conventional cell.", "The remaining notes are on the crystal's structure and ground state.", "Another structure of this formula may hold other molecules, as an isomer does, and then isn't a form of the same compound.", "Tb is calculated as trivalent, with its 4f electrons held in the core, so their moment and levels are left out. Its PAW file is pslibrary's, regenerated with an added f projector that was set by agreement with VASP."], "caution": "The crystal's structure or ground state is in some doubt; see the notes after the results.", "values": {"band_gap_eV": 6.46, "gap_type": "indirect", "valence_top_at": "zone-boundary point k = (1, 0, −0.5)", "conduction_bottom_at": "near k = (0.03, 0.55, −0.5)", "least_direct_gap_eV": 6.51, "least_direct_gap_at": "near k = (0.03, 0.55, −0.5)"}, "structure": {"cell": {"a": 11.339, "b": 7.078, "c": 6.542, "beta": 109}, "sites": [["N", "4c", 0.1506, 0, 0.9709], ["H", "2a", 0, 0.3987, 0], ["H", "4c", 0.0128, 0.0217, 0.6829], ["H", "4c", 0.1245, 0.8637, 0.9758], ["H", "4c", 0.1883, 0.8549, 0.393], ["H", "4c", 0.2184, 0.0591, 0.0978], ["Tb", "2b", 0, 0.4824, 0.5], ["C", "2a", 0, 0.553, 0], ["C", "4c", 0.089, 0.0992, 0.7998], ["C", "4c", 0.2395, 0.7813, 0.5446], ["O", "4c", 0.004, 0.6366, 0.8321], ["O", "4c", 0.1123, 0.2663, 0.7673], ["O", "4c", 0.1469, 0.3131, 0.3706], ["O", "4c", 0.177, 0.67, 0.6205]], "relaxed_in": "r²SCAN", "starting_structure": "a measured one from the Crystallography Open Database"}, "ground_state": {"method": "r²SCAN", "program": "our DFT code", "energy_above_hull_meV_per_atom": 122, "band_gap_eV": 5.17, "magnetic_order_without_4f_moments": "none"}, "notes_on_the_results": {"notes": ["The remaining notes are on the crystal's structure and ground state.", "Another structure of this formula, a measured one (COD 1562662) in space group C222_1, lies 6 meV per atom below the crystal.", "Tb's filled 4f level can really lie above the anions' bands, and narrow the gap greatly. Tb₂O₃'s measured optical gap is 3.8 eV (quoted by Gillen et al., arXiv:1208.0503), while in our test HSE06 gave 5.1 with Tb's 4f shell frozen."], "on_the_method": {"known_error": "In our tests on 19 crystals other than halides to which it gave over 6 eV, HSE06 missed the measured gap, mostly an edge of absorption, by 0.65 eV on average, and was usually too narrow."}}, "run_times": {"this_property": ["Our DFT code, HSE06 single point with band energies (25 atoms, 3×3×3 k-mesh, bands at 7 k-points): 95 s on 16 vCPUs (AMD EPYC)."]}}